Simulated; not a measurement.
{"formula": "Mn2GeS4", "space_group": "Pnma", "property": "orbital make-up of the electronic states", "method": {"name": "r²SCAN, with Löwdin's projections of the states", "program": "our DFT code", "known_error": "In our tests on 61 crystals, our DFT code and VASP agreed within 0.05 eV on a centre and 1 point on a share nine times in ten, but another choice of orbitals often changes a share by 10 to 60% of itself, and typically moves a centre by 0.1 eV, or by 0.3 for an early metal's d and 0.7 for a metal's p."}, "notes": ["Our DFT code projects the states on free atoms' orbitals, made orthogonal by Löwdin's method, and our own script averages over energy, so counts and shares are approximate.", "A shell's centre is the mean energy of the middle 80% of its filled states, over all its element's atoms, and its marks are the means around their 10% and 90% points. Its count includes its share of the bonds, so a formally empty shell has one too.", "Energies are from the valence-band top, and states are counted down to −12 eV, or −17 for Ge 4s, Ge 4p and S 3p. A shell may have gaps between its marks, so its centre is a mean and needn't be a level. Weight in a distant band can pull a mark far out, and the centre too.", "The shares of the highest filled and the lowest empty state are means over any states that are degenerate with them. Those within 0.3 eV can differ, since a flatter band nearby can outweigh that state.", "The rest of the states lies in shells that aren't named, such as most elements' outer s, or in no orbital, as between the atoms. Most metals' empty p shells aren't projected on, so their neighbours' counts and shares take in part of that weight.", "The remaining notes are on the crystal's structure and ground state.", "r²SCAN can choose the wrong magnetic order, or give one to a crystal that really has none."], "caution": "The crystal's structure or ground state is in some doubt; see the notes after the results.", "values": {"filled_shells": {"Mn 3d": {"electrons_per_atom": 5.3, "centre_eV": -2.95, "lower_mark_eV": -4.5, "upper_mark_eV": -1.0}, "Ge 4s": {"electrons_per_atom": 1.2, "centre_eV": -10.99, "lower_mark_eV": -15.1, "upper_mark_eV": -7.2}, "Ge 4p": {"electrons_per_atom": 2.2, "centre_eV": null, "lower_mark_eV": null, "upper_mark_eV": -3.2}, "S 3p": {"electrons_per_atom": 4.8, "centre_eV": -3.47, "lower_mark_eV": -6.0, "upper_mark_eV": -1.2}}, "shares_within_0.3_eV_of_the_valence_band_top_percent": {"S 3p": 66, "Mn 3d": 31, "Ge 4p": 1, "the rest": 2}, "shares_within_0.3_eV_of_the_conduction_band_bottom_percent": {"Mn 3d": 39, "S 3p": 27, "Ge 4s": 19, "Ge 4p": 2, "the rest": 13}, "shares_of_the_highest_filled_state_percent": {"S 3p": 69, "Mn 3d": 30, "the rest": 1}, "shares_of_the_lowest_empty_state_percent": {"Mn 3d": 35, "S 3p": 29, "Ge 4s": 21, "Ge 4p": 2, "the rest": 13}}, "structure": {"cell": {"a": 12.717, "b": 7.403, "c": 6.021}, "sites": [["Mn", "4a", 0, 0, 0], ["Mn", "4c", 0.2713, 0.25, -0.0067], ["Ge", "4c", 0.0895, 0.25, 0.4146], ["S", "4c", 0.0927, 0.25, 0.7789], ["S", "4c", 0.4298, 0.25, 0.2426], ["S", "8d", 0.1677, 0.0157, 0.2495]], "relaxed_in": "r²SCAN", "starting_structure": "a measured one from the Crystallography Open Database"}, "ground_state": {"method": "r²SCAN", "program": "our DFT code", "energy_above_hull_meV_per_atom": 0, "magnetic_order": "antiferromagnetic"}, "notes_on_the_results": {"notes": ["Part of Ge 4p lies far down, among the s bands, which pull its lower mark down to −13.5 eV, and can pull its centre too, which comes out at −7.49 eV, so neither is given as a value.", "The remaining notes are on the crystal's structure and ground state.", "The crystal's relaxation moved far from the starting structure.", "An atom of Mn has a shortest bond of 2.51 Å, against 2.28 in the starting structure. So it may have ended in a higher spin state than the real crystal's, and then the structure, moments and gap aren't the real one's.", "Without a U, the gap in r²SCAN of a compound with moments on an open d shell can be several times too narrow."]}, "run_times": {"this_property": ["Our DFT code, r²SCAN single point with density of states (28 atoms, 48 k-points, 360-point k-mesh for the density of states, spin-polarised): 2.5 min on 16 vCPUs (AMD EPYC)."]}}